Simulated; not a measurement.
{"formula": "Cu2P7", "space_group": "C2/m", "property": "Seebeck coefficient against doping and temperature", "of": {"carriers": "holes"}, "method": {"name": "Boltzmann equation at a constant relaxation time, on r²SCAN's bands with spin–orbit coupling", "program": "The DFT code and BoltzTraP2 26.3.1", "known_error": "In our tests on 18 doped crystals with gaps under 1 eV in r²SCAN, it missed 76 measured coefficients by 24 μV/K in the median, and nine in ten by under 100. Our checks add no k-points between the lines that a note describes, so a value can occasionally be off by several times what they show, above all where many bands cross near an edge, as in a supercell."}, "notes": ["Each mass is that of one parabolic band with as many holes and the same conductivity or Seebeck coefficient. Those are of the holes alone, and count the undoped crystal's own among them.", "The values without an axis are for grains of all orientations side by side. In so low a symmetry the axes are the conductivity's principal ones, which are found anew at each doping and temperature.", "While one sign of carrier conducts, the coefficient depends on how the relaxation time changes with energy, and not on its length. The second set of values has scattering in proportion to the density of states, which in doped crystals missed measurements by more, nearly always falling short, and sometimes had the wrong sign.", "Doping only moves the Fermi level in the static crystal's bands, which is crude at 10²¹ per cm³. Phonon drag and polarons are left out, and whether the crystal can be so doped or so heated isn't calculated."], "caution": "Some of these results are doubtful; see the notes after them.", "structure": {"cell": {"a": 12.646, "b": 7.243, "c": 14.646, "beta": 107.51}, "sites": [["Cu", "4i", 0.0337, 0, 0.3557], ["Cu", "4i", 0.1562, 0, 0.9669], ["Cu", "4i", 0.2813, 0, 0.5732], ["Cu", "4i", 0.3809, 0, 0.2061], ["P", "4i", 0.1042, 0, 0.796], ["P", "4i", 0.2233, 0, 0.4074], ["P", "4i", 0.3462, 0, 0.0442], ["P", "4i", 0.472, 0, 0.6445], ["P", "8j", 0.0192, 0.2538, 0.5781], ["P", "8j", 0.0924, 0.2646, 0.0181], ["P", "8j", 0.1195, 0.3425, 0.1692], ["P", "8j", 0.2017, 0.2422, 0.6225], ["P", "8j", 0.2053, 0.2346, 0.7758]], "relaxed_in": "r²SCAN", "starting_structure": "a calculated one from the Materials Project"}, "values": {"net_doping_per_cm3": [1e+18, 1e+19, 1e+20, 1e+21], "seebeck_coefficient_microvolt_per_K": {"300 K": [421, 230, 84, 35], "600 K": [528, 334, 164, 75], "900 K": [310, 406, 232, 111]}, "seebeck_coefficient_with_scattering_by_density_of_states_microvolt_per_K": {"300 K": [365, 176, 35, -5], "600 K": [453, 258, 83, -4], "900 K": [393, 315, 132, 8]}, "seebeck_coefficient_by_axis_microvolt_per_K": {"best conducting": {"300 K": [418, 227, 81, 34], "600 K": [524, 330, 173, 70], "900 K": [366, 416, 244, 101]}, "second": {"300 K": [431, 241, 94, 45], "600 K": [538, 343, 150, 102], "900 K": [194, 378, 196, 148]}, "third": {"300 K": [413, 222, 78, 24], "600 K": [523, 329, 164, 54], "900 K": [371, 418, 249, 84]}}, "conductivity_over_relaxation_time_1e18_per_ohm_m_s": {"300 K": [0.048, 0.47, 4.0, 24], "600 K": [0.041, 0.4, 3.6, 23], "900 K": [0.06, 0.33, 3.0, 20]}, "conductivity_over_relaxation_time_by_axis_1e18_per_ohm_m_s": {"best conducting": {"300 K": [0.069, 0.68, 5.6, 44], "600 K": [0.056, 0.55, 5.0, 39], "900 K": [0.08, 0.46, 4.4, 33]}, "second": {"300 K": [0.039, 0.39, 3.8, 18], "600 K": [0.037, 0.37, 3.3, 17], "900 K": [0.06, 0.3, 2.6, 17]}, "third": {"300 K": [0.036, 0.35, 2.7, 11], "600 K": [0.029, 0.28, 2.4, 12], "900 K": [0.041, 0.23, 2.1, 11]}}, "undoped_seebeck_coefficient_microvolt_per_K": {"600 K": 96, "900 K": 38}, "undoped_seebeck_coefficient_with_scattering_by_density_of_states_microvolt_per_K": {"600 K": 469, "900 K": 291}, "undoped_seebeck_coefficient_by_axis_microvolt_per_K": {"best conducting": {"600 K": 105, "900 K": 96}, "second": {"600 K": 11, "900 K": -78}, "third": {"600 K": 233, "900 K": 127}}, "undoped_conductivity_over_relaxation_time_1e18_per_ohm_m_s": {"600 K": 0.002, "900 K": 0.049}, "undoped_conductivity_over_relaxation_time_by_axis_1e18_per_ohm_m_s": {"best conducting": {"600 K": 0.0024, "900 K": 0.062}, "second": {"600 K": 0.0023, "900 K": 0.054}, "third": {"600 K": 0.0012, "900 K": 0.031}}, "undoped_carriers_of_each_sign_per_cm3": {"600 K": 2.8e+16, "900 K": 8.2e+17}, "fermi_level_below_the_valence_band_top_eV": {"300 K": [-0.06, 0.01, 0.12, 0.36], "600 K": [-0.19, -0.06, 0.09, 0.34], "900 K": [-0.31, -0.16, 0.03, 0.3]}, "conductivity_mass_in_electron_masses": {"300 K": [0.59, 0.6, 0.7, 1.2], "600 K": [0.69, 0.7, 0.79, 1.2], "900 K": [0.85, 0.86, 0.93, 1.4]}, "seebeck_mass_in_electron_masses": {"300 K": [0.57, 0.57, 0.64, 1.2], "600 K": [0.66, 0.67, 0.75, 1.3], "900 K": [0.82, 0.83, 0.9, 1.4]}, "highest_power_factor_over_relaxation_time_1e10_W_per_m_K2_s": {"300 K": 3.8, "600 K": 13, "900 K": 25}, "doping_at_that_power_factor_per_cm3": {"300 K": 5e+20, "600 K": 1e+21, "900 K": 1e+21}, "seebeck_coefficient_at_that_power_factor_microvolt_per_K": {"300 K": 51, "600 K": 75, "900 K": 111}, "with_a_coefficient_of_at_least_100_microvolt_per_K": {"highest_power_factor_over_relaxation_time_1e10_W_per_m_K2_s": {"300 K": 3.1, "600 K": 12}, "doping_at_that_power_factor_per_cm3": {"300 K": 4e+19, "600 K": 4e+20}, "seebeck_coefficient_at_that_power_factor_microvolt_per_K": {"300 K": 130, "600 K": 101}}, "gap_of_these_bands_eV": 0.79}, "ground_state": {"method": "r²SCAN", "program": "dft", "energy_above_hull_meV_per_atom": 0, "magnetic_order": "none"}, "notes_on_the_results": {"notes": ["The undoped crystal's own electrons and holes change the coefficient by 10 μV/K or more up to 10¹⁸ per cm³ at 900 K, and the second set's often at heavier doping and lower temperature too. Those values hang on the gap, and on giving electrons and holes the same relaxation time. r²SCAN usually makes a gap too narrow.", "The bands have a gap of 0.79 eV, against a gap of 0.80 eV without spin–orbit coupling.", "The sums count the calculated bands' states within 1.2 eV of the band edges, with BoltzTraP2's limit on the Fermi function's argument (fd._FD_XMAX) set to 60. For the second set, our script finds the mean squared velocity at each energy in bins of 0.005 meV, on up to eight randomly shifted k-meshes.", "BoltzTraP2 interpolated the bands from 1,859 k-points that symmetry leaves distinct, and misses further points near the edges by about 1 meV. The crystal's lattice planes lie up to 14.0 Å apart, so each k-point near a band edge was put on a line of 16 across the zone, at right angles to those planes. As a check, the sums were repeated with lines of half as many, and with a Fourier series that is smoother from one line to the next, each time with other random shifts. That changes the given tables of Seebeck coefficients and conductivities by 4% or less, with a coefficient's size taken as at least 86 μV/K and at most 500.", "The undoped values hang on the gap, and the coefficient above all on the assumption that electrons and holes have the same relaxation time. At 600 K they hold only for a perfect crystal, since a real one's defects can outnumber so few carriers. At 300 K so few carriers cross the gap that they aren't given.", "The highest power factor is sought among the dopings of 10¹⁷ to 10²¹ per cm³ that give the coefficient the carriers' own sign, and leave the Fermi level within 0.5 eV of the gap. At 600 and 900 K it is still rising at one of those limits. At 300 and 600 K its coefficient is under 100 μV/K in size, so the carriers' own conduction of heat would leave a poor thermoelectric.", "The remaining notes are on the crystal's structure and ground state.", "At its size, the gap in r²SCAN is typically 20 to 40% too narrow, by our tests, and can be under half the real one."]}, "run_times": {"this_property": ["r²SCAN+SOC single point with band energies, 3 runs (36 atoms, 32 k-points): from 38 s (bands at 21 k-points) to 4.1 min (bands at 115 k-points) on 16 vCPUs, summing to 7.1 min.", "r²SCAN+SOC single point with band energies, 13 runs (36 atoms, 32 k-points): from 3.9 min to 14 min (both of those: bands at 127 k-points) on 16 vCPUs (Intel Xeon), summing to 1.9 h.", "BoltzTraP2, band interpolation and Boltzmann transport, 3 runs (36 atoms, 25 bands): from 13 s (935 irreducible k-points) to 31 s (1,859 irreducible k-points) on 4 vCPUs (Intel Xeon), summing to 72 s.", "Together these used 32 vCPU-hours."]}}